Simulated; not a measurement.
{"formula": "YAg2ScSe4", "space_group": "P2/m", "property": "effective masses", "method": {"name": "r²SCAN without spin–orbit coupling or phonons, as the bare bands' conductivity masses, averaged over each edge's carriers at 300 K", "program": "The DFT code and BoltzTraP2 26.3.1", "known_error": "In our tests against HSE06 with spin–orbit coupling, r²SCAN's mean masses were 8% off for the electrons of 12 semiconductors and 13% off for the holes of nine, which were mostly too light."}, "notes": ["A carrier's mass is the harmonic mean over directions.", "The distance to the next band is the least at one k-point, among the states within 0.1 eV of the edge.", "Coordinates of k are in the reciprocal axes of the conventional cell.", "The remaining notes are on the crystal's structure and ground state.", "r²SCAN puts Cu's and Ag's filled d levels too high, so such a compound's gap is typically 0.6 to 1.1 eV too narrow, and can close."], "caution": "Some of these results are doubtful; see the notes after them.", "values": {"electron_mass_mₑ": 1.3, "electron_masses_by_direction_mₑ": {"along b": 0.85, "at 3° from the normal to the ab plane": 1.6, "at 3° from a": 2.4}, "electron_density_of_states_mass_mₑ": 2.0, "effective_density_of_conduction_states_at_300_K_per_cm3": 7e+19, "conduction_bottom_at": "Γ", "distance_to_the_next_conduction_band_eV": 0.01, "hole_mass_mₑ": 0.4, "hole_masses_by_direction_mₑ": {"along b": 0.25, "at 13° from [101]": 0.4, "at 14° from [10−1]": 0.94}, "hole_density_of_states_mass_mₑ": 0.54, "effective_density_of_valence_states_at_300_K_per_cm3": 1e+19, "valence_top_at": "zone-boundary point k = (0.5, 0, 0)", "distance_to_the_next_valence_band_eV": 0.03}, "structure": {"cell": {"a": 6.958, "b": 4.046, "c": 7.006, "beta": 110.24}, "sites": [["Ag", "1a", 0, 0, 0], ["Ag", "1f", 0, 0.5, 0.5], ["Y", "1e", 0.5, 0.5, 0], ["Sc", "1g", 0.5, 0, 0.5], ["Se", "2m", 0.2606, 0, 0.7401], ["Se", "2n", 0.2645, 0.5, 0.2625]], "relaxed_in": "r²SCAN", "starting_structure": "a calculated one from the Alexandria database"}, "ground_state": {"method": "r²SCAN", "program": "dft", "energy_above_hull_meV_per_atom": 49, "magnetic_order": "none"}, "notes_on_the_results": {"notes": ["HSE06 puts the conduction bottom at zone-boundary point k = (0.5, 0.5, −0.5), so the electrons' masses may differ from these."]}, "run_times": {"this_property": ["r²SCAN single point with band energies (8 atoms, 54 k-points, bands at 88 k-points): 17 s on 4 vCPUs (AMD EPYC).", "r²SCAN single point with band energies, 4 runs (8 atoms, 54 k-points): from 9 s (bands at 267 k-points) to 12 s (bands at 297 k-points) on 16 vCPUs (AMD EPYC), summing to 41 s.", "BoltzTraP2, band interpolation and Boltzmann transport (8 atoms, 5 bands, 612 irreducible k-points): 7 s on 4 vCPUs (AMD EPYC).", "Together these used 13 vCPU-minutes."]}}